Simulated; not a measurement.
{"formula": "Ti5Co6Pd", "space_group": "Cmmm", "property": "altermagnetism and spin splitting", "method": {"name": "r²SCAN", "program": "dft", "known_error": "Its classing of a given order agreed with a second analysis for all 137 antiferromagnets in our tests, so it is as sure as the calculated order and structure."}, "notes": ["The remaining notes are on the crystal's structure and ground state.", "r²SCAN puts the magnetic metals Cr, Fe and Co too low in energy beside many of their compounds, so one that has been made can seem unstable, most of all where that element is among its competing phases.", "r²SCAN can give a metal moments that are too large, or that the real one lacks, and can choose the wrong order."], "values": {"is_altermagnet": false, "largest_spin_moment_within_a_sphere_μB": 1.35}, "structure": {"cell": {"a": 4.222, "b": 12.654, "c": 5.893}, "sites": [["Ti", "2a", 0, 0, 0], ["Ti", "4i", 0, 0.3325, 0], ["Ti", "4j", 0, 0.3419, 0.5], ["Co", "4l", 0, 0.5, 0.2305], ["Co", "8n", 0, 0.1724, 0.2476], ["Pd", "2d", 0, 0, 0.5]], "relaxed_in": "r²SCAN", "starting_structure": "a calculated one from the Alexandria database"}, "ground_state": {"method": "r²SCAN", "program": "dft", "energy_above_hull_meV_per_atom": 54, "magnetic_order": "antiferromagnetic"}, "notes_on_the_results": {"notes": ["In the calculated order, spins are opposed in all of the Co1–Co1 pairs at 2.72 Å and in none of the Co2–Co2 pairs at 2.88 Å. An element's sites are numbered as they come in the structure. The real crystal's pattern can be another.", "It isn't an altermagnet, since an inversion takes one spin's atoms to the other's, which makes the two spins' bands the same at every k-point. None of the orders that were searched is one."]}}